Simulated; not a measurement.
{"formula": "Sr2DyRuO6", "space_group": "P2_1/c", "property": "Mössbauer parameters", "of": {"nucleus": "99Ru"}, "method": {"name": "r²SCAN", "program": "our DFT code", "known_error": "In our tests its isomer shifts missed 11 measured ones by 0.06 mm/s on average, of a range of 1.9."}, "notes": ["The parameters are for atoms at rest. Velocities are for the γ ray of 89.4 keV. The coupling is eQVzz, for the excited level's tabulated quadrupole moment Q of +231 mb (Stone, IAEA, INDC(NDS)-0833, 2021).", "The hyperfine field rests on the calculated magnetic order, leaves out its orbital and dipolar parts, which can be as large, and isn't given as a value. In our tests on two oxides, with parallel spins, it was 0.9 and 2.9 times the measured one.", "The isomer shift is against Ru metal, from the density at the nucleus by a straight line that is fitted to the measured shifts of 11 sites. Four of those are complex ions, which we calculated in salts of our own choice. We haven't compared this nucleus's calculated couplings with measured ones. Any hyperfine field from the 4f moments of Dy is left out.", "The gradients are those of the magnetic state, whose order, uneven filling of the orbitals or slight distortion can give a site a gradient or an asymmetry that the structure's symmetry forbids.", "The gradient at Ru depends on how its open d shell is filled, which spin–orbit coupling, left out here, can change. In our tests on four salts of Fe with nearly degenerate d orbitals, the splittings were mostly 1.6 to 3 times too large.", "Where the asymmetry is near 1, the signs and Vzz's axis say little.", "The remaining notes are on the crystal's structure and ground state.", "Dy is calculated as trivalent, with its 4f electrons held in the core, so their moment and levels are left out. Its PAW file is pslibrary's, regenerated with an added f projector that was set by agreement with VASP.", "r²SCAN can choose the wrong magnetic order, or give one to a crystal that really has none."], "caution": "The crystal's structure or ground state is in some doubt; see the notes after the results.", "structure": {"cell": {"a": 5.767, "b": 5.808, "c": 9.972, "beta": 124.99}, "sites": [["Sr", "4e", 0.2583, 0.0336, 0.7508], ["Dy", "2a", 0, 0, 0], ["Ru", "2d", 0.5, 0, 0.5], ["O", "4e", 0.1945, 0.0174, 0.2667], ["O", "4e", 0.2693, 0.6998, 0.0375], ["O", "4e", 0.3423, 0.2301, 0.0392]], "relaxed_in": "r²SCAN", "starting_structure": "a calculated one from the Materials Project"}, "values": {"sites": {"Ru": {"isomer_shift_mm_per_s": 0.08, "quadrupole_coupling_mm_per_s": 0.04, "Vzz_1e21_V_per_m2": 0.51, "asymmetry": 0.89, "Vzz_axis": "at 78° to its shortest bond (to O)", "contact_hyperfine_field_T": null}}}, "ground_state": {"method": "r²SCAN", "program": "our DFT code", "energy_above_hull_meV_per_atom": 0, "magnetic_order_without_4f_moments": "antiferromagnetic"}, "notes_on_the_results": {"notes": ["At Ru the calculation gives a contact hyperfine field of size 50.0 T.", "By Löwdin's projections, Ru's d orbitals hold 5.92 electrons, and dxy + dx²−y² − (dxz + dyz)/2 − dz² is 0.00, with z along the axis of Vzz. These counts move charge from anions to cations, so they compare only between sites with like neighbours, and to about 0.03 electron. A positive imbalance makes Vzz more positive, but uneven p orbitals, which aren't counted, often outweigh it.", "The remaining notes are on the crystal's structure and ground state.", "Without a U, the gap in r²SCAN of a compound with moments on an open d shell can be several times too narrow.", "The ground state leaves out spin–orbit coupling, which is strong on Ru, and can change or remove the moments, and with them the order and any gap."]}, "run_times": {"this_property": ["Our DFT code, r²SCAN single point with electric field gradients (20 atoms, 150 k-points, spin-polarised): 44 s on 16 vCPUs (AMD EPYC).", "Our DFT code, r²SCAN single point (20 atoms, 150 k-points, spin-polarised): 49 s on 16 vCPUs (AMD EPYC).", "Together these used 25 vCPU-minutes."]}}